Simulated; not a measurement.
{"formula": "LaPdAl", "space_group": "Pbcm", "property": "relaxed structure and formation energy", "method": {"name": "r²SCAN", "program": "dft", "known_error": "On alloys and other crystals with few anions or none in our tests, it missed measured formation enthalpies by 0.05 eV per atom and volumes by 1.5% on average. Its competing phases and elements may have used any of our builds. Put on one zero, their energies agreed within 0.13 meV per atom in nine of ten, but about one magnetic run in fifty ended in another state."}, "notes": ["A learned potential took the relaxation's first steps, and DFT finished it. No distortion of lower symmetry was looked for, except any that an order of spins or orbitals brings, so the crystal may be unstable against one.", "The hull is built from a list of measured and predicted phases of these elements, in the same method. Most of those were relaxed by a learned potential and then loosely by DFT, which in a few left the potential's cell as it was.", "In our tests the cohesive energies of 22 transition metals missed by 0.4 eV per atom on average, and a compound carries its elements' errors in proportion.", "The states at the Fermi level are averaged over about 0.1 eV.", "The formation energy is relative to double hcp La, fcc Pd (ferromagnetic in r²SCAN, unlike the real metal; the moments lower that metal by about 10 meV per Pd atom) and fcc Al."], "structure": {"cell": {"a": 5.847, "b": 8.08, "c": 5.569}, "sites": [["La", "4d", 0.1447, 0.1017, 0.25], ["Pd", "4d", 0.3748, 0.4622, 0.25], ["Al", "4c", 0.6339, 0.25, 0]], "relaxed_in": "r²SCAN", "before_relaxation": {"source": "a calculated one from the Alexandria database", "space_group": "Pbcm", "cell": {"a": 5.84, "b": 8.045, "c": 5.654}, "sites": [["La", "4d", 0.1428, 0.102, 0.25], ["Pd", "4d", 0.3724, 0.4625, 0.25], ["Al", "4c", 0.6337, 0.25, 0]]}}, "values": {"formation_energy_eV_per_atom": -0.8, "energy_above_hull_meV_per_atom": 38, "cohesive_energy_eV_per_atom": 4.67, "band_gap_eV": 0.0, "states_at_fermi_level_per_eV_per_atom": 0.74, "unenhanced_sommerfeld_coefficient_mJ_per_K2_per_mol_of_atoms": 1.75, "density_g_per_cm3": 6.88, "volume_Å3_per_atom": 21.92, "magnetic_order": "none", "dimensions_of_bonding": 3, "is_polar": false, "nearest_neighbours_Å": {"Pd–Al": 2.68, "La–Pd": 3.03}, "neighbours": {"La": "5 Pd at 3.03 to 3.24 Å, 6 Al (2 at 3.40, 2 at 3.42 and 2 at 3.51 Å) and 4 La (2 at 3.65 and 2 at 3.67 Å)", "Pd": "4 Al (2 at 2.68 and 2 at 2.71 Å), 5 La at 3.03 to 3.24 Å and 2 Pd at 3.20 Å", "Al": "4 Pd (2 at 2.68 and 2 at 2.71 Å), 2 Al at 2.78 Å and 6 La (2 at 3.40, 2 at 3.42 and 2 at 3.51 Å) [distorted icosahedron]"}, "lowest_mixture_of_other_formulas": [{"formula": "La3Pd4Al4", "space_group": "Immm", "share_of_atoms": 0.733, "formation_energy_eV_per_atom": -0.875, "structure_is_from": "Alexandria"}, {"formula": "LaAl", "space_group": "Cmcm", "share_of_atoms": 0.133, "formation_energy_eV_per_atom": -0.466, "structure_is_from": "the Materials Project"}, {"formula": "LaPd", "space_group": "Cmcm", "share_of_atoms": 0.133, "formation_energy_eV_per_atom": -0.844, "structure_is_from": "the Materials Project"}], "energy_above_that_mixture_meV_per_atom": 16}, "notes_on_the_results": {"notes": ["The crystal lies 38 meV per atom above another structure of this formula, one built by analogy with a form of SmPdAl, in space group Pnma. That structure has a formation energy of −0.838 eV per atom and 22.0 Å³ per atom, and is listed with 12 atoms in its primitive cell. On its own mesh of k-points, that structure's gap is zero in r²SCAN.", "No lower state came from starting with parallel or opposed spins."]}, "run_times": {"relaxation_and_ground_state": ["The learned potential PET-MAD, first guess at the structure, which DFT may not use (12 atoms): 8 s on 4 vCPUs (AMD EPYC).", "r²SCAN single point, 11 runs (12 atoms): from 17 s (160 k-points, light settings) to 1.7 min (144 k-points, spin-polarised, light settings) on 4 vCPUs (Intel Xeon), summing to 8.6 min.", "r²SCAN single point, 6 runs: from 14 s (12 atoms, 350 k-points) to 55 s (24 atoms, 80 k-points, spin-polarised, light settings) on 16 vCPUs (Intel Xeon), summing to 2.7 min.", "r²SCAN relaxation (12 atoms, 150 k-points, 5 steps): 22 s on 16 vCPUs (Intel Xeon).", "r²SCAN single point with band energies (12 atoms, 200 k-points, bands at 148 k-points): 40 s on 16 vCPUs (Intel Xeon).", "Together these used 94 vCPU-minutes."]}}